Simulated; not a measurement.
{"material": "amorphous Mg₂Nb₂O₇ on GaN", "family": "amorphous insulators on GaN and silicon carbide", "design": {"channel": "GaN", "host": "Mg", "guest": "Nb", "share": 0.5, "nitrogen": 0}, "what": "one periodic stack of amorphous Mg₂Nb₂O₇ and GaN(0001), with two interfaces", "formula": "Ga120Mg20Nb20H18N120O79", "method": "Quenched from the melt with the learned potential PET-MAD, and partly relaxed in r²SCAN with the channel's inner planes held. The barriers use this stack's line-up, HSE06 edges for the channel, and dielectric-dependent PBE0 edges for the vibrating glass. The channel is two mirrored halves, whose backs are capped with hydrogen and face each other across a gap.", "check_against_measurements": {"summary": "Barriers for holes were compared with 18 photoemission values from three groups, mostly of simple oxides on GaN. A change of insulator within one group's values was 0.63 eV off, against 1.03 eV for predicting no change, but among the metal oxides alone it was hardly better than predicting no change. Barriers for electrons failed the same check (1.6 eV off, no better than no change), and oxynitrides, the interface's own dipole and the other properties are unchecked.", "properties": {"barrier for holes": {"bar": "missed, with an error in a change of 0.63 eV, where 0.5 was allowed and predicting no change gives 1.03", "least_change_taken_as_resolved": "0.65 eV"}}, "failed": {"barrier for electrons": "an error in a change of 1.63 eV, against a bar of 0.50 and 1.60 for predicting no change"}}, "known_limit": "Against 12 measured cases on GaN and SiC, ten of this method's conduction edges were within about 0.8 eV, as often high as low. MgO's was about 3 eV too low, and that of an oxide of Al and Ti 1.5 eV too high. So a change in the barrier for electrons between insulators was no better than predicting none.", "caveats": ["By our own rule, a cell is partly crystallised if its cations' strongest Bragg peak is over half a perfect crystal's. Glassy ones have 0.15 to 0.4 of it, and some lie between.", "The hybrid's gaps of these glasses can miss those of real films by about 2 eV either way. Silica's is 9.9 eV against a measured 8.9 (Afanas'ev and Stesmans, 2000), and MgO's barriers on GaN are 2.3 eV for holes and 0.1 for electrons, against a measured 1.2 and 2.8 (Supardan and colleagues, 2019)."], "against_photoemission": "This very pair wasn't compared. In the check's MgO on GaN, the insulator's conduction edge over the channel's valence edge is 2.91 eV below one group's measured value, and the barrier for holes is 1.12 eV above one group's measured value. This design may miss by another amount.", "quench_ps": 13.8, "partly_crystallised": false, "strongest_bragg_peak_of_the_cations": 0.283, "barriers_ev": {"electrons": 0.55, "holes": 1.976}, "r2scan_gap_at_one_k_point_ev": 2.144, "largest_force_left_ev_angstrom": 0.064, "structure_from_learned_potential": {"lattice_angstrom": [[9.567, 5.524, 0.0], [-9.567, 5.524, 0.0], [0.0, 0.0, 46.037]], "sites_fractional": [["Ga", 0.0011, 0.5053, 0.6093], ["Ga", 0.1683, 0.8354, 0.6097], ["Ga", 0.0012, 0.0025, 0.6094], ["Ga", 0.1665, 0.3345, 0.6074], ["Ga", 0.332, 0.6682, 0.6097], ["Ga", 0.3329, 0.1678, 0.6082], ["Ga", 0.5028, 0.5056, 0.6094], ["Ga", 0.6691, 0.8337, 0.6097], ["Ga", 0.5023, 0.0018, 0.6097], ["Ga", 0.6704, 0.3352, 0.6101], ["Ga", 0.8334, 0.6698, 0.6102], ["Ga", 0.8317, 0.1675, 0.6091], ["N", 0.1673, 0.6697, 0.5949], ["N", 0.3351, 0.001, 0.5959], ["N", 0.1664, 0.1677, 0.5943], ["N", 0.3341, 0.5024, 0.5953], ["N", 0.501, 0.8342, 0.5964], ["N", 0.5026, 0.3361, 0.5967], ["N", 0.6689, 0.6686, 0.5946], ["N", 0.8346, 0.0023, 0.5953], ["N", 0.6661, 0.1682, 0.5949], ["N", 0.8335, 0.5029, 0.5957], ["N", 0.0017, 0.8356, 0.596], ["N", 0.9989, 0.3364, 0.5954], ["Ga", 0.1667, 0.6669, 0.553], ["Ga", 0.3335, 0.9996, 0.5533], ["Ga", 0.1661, 0.1663, 0.5525], ["Ga", 0.3338, 0.5007, 0.5531], ["Ga", 0.5004, 0.8334, 0.5536], ["Ga", 0.5009, 0.3342, 0.5536], ["Ga", 0.6673, 0.6671, 0.553], ["Ga", 0.8336, 0.0002, 0.5532], ["Ga", 0.6667, 0.167, 0.553], ["Ga", 0.8333, 0.5005, 0.5534], ["Ga", 0.0, 0.8334, 0.5535], ["Ga", 0.9995, 0.3337, 0.5531], ["N", 0.0, 0.5, 0.5391], ["N", 0.1667, 0.8333, 0.5391], ["N", 0.0, 0.0, 0.5391], ["N", 0.1667, 0.3333, 0.5391], ["N", 0.3333, 0.6667, 0.5391], ["N", 0.3333, 0.1667, 0.5391], ["N", 0.5, 0.5, 0.5391], ["N", 0.6667, 0.8333, 0.5391], ["N", 0.5, 0.0, 0.5391], ["N", 0.6667, 0.3333, 0.5391], ["N", 0.8333, 0.6667, 0.5391], ["N", 0.8333, 0.1667, 0.5391], ["Ga", 0.0, 0.5, 0.4966], ["Ga", 0.1667, 0.8333, 0.4966], ["Ga", 0.0, 0.0, 0.4966], ["Ga", 0.1667, 0.3333, 0.4966], ["Ga", 0.3333, 0.6667, 0.4966], ["Ga", 0.3333, 0.1667, 0.4966], ["Ga", 0.5, 0.5, 0.4966], ["Ga", 0.6667, 0.8333, 0.4966], ["Ga", 0.5, 0.0, 0.4966], ["Ga", 0.6667, 0.3333, 0.4966], ["Ga", 0.8333, 0.6667, 0.4966], ["Ga", 0.8333, 0.1667, 0.4966], ["N", 0.1667, 0.6667, 0.4827], ["N", 0.3333, 1.0, 0.4827], ["N", 0.1667, 0.1667, 0.4827], ["N", 0.3333, 0.5, 0.4827], ["N", 0.5, 0.8333, 0.4827], ["N", 0.5, 0.3333, 0.4827], ["N", 0.6667, 0.6667, 0.4827], ["N", 0.8333, 1.0, 0.4827], ["N", 0.6667, 0.1667, 0.4827], ["N", 0.8333, 0.5, 0.4827], ["N", 0.0, 0.8333, 0.4827], ["N", 1.0, 0.3333, 0.4827], ["Ga", 0.1667, 0.6667, 0.4402], ["Ga", 0.3333, 1.0, 0.4402], ["Ga", 0.1667, 0.1667, 0.4402], ["Ga", 0.3333, 0.5, 0.4402], ["Ga", 0.5, 0.8333, 0.4402], ["Ga", 0.5, 0.3333, 0.4402], ["Ga", 0.6667, 0.6667, 0.4402], ["Ga", 0.8333, 1.0, 0.4402], ["Ga", 0.6667, 0.1667, 0.4402], ["Ga", 0.8333, 0.5, 0.4402], ["Ga", 0.0, 0.8333, 0.4402], ["Ga", 1.0, 0.3333, 0.4402], ["N", 0.0, 0.5, 0.4263], ["N", 0.1667, 0.8333, 0.4263], ["N", 0.0, 0.0, 0.4263], ["N", 0.1667, 0.3333, 0.4263], ["N", 0.3333, 0.6667, 0.4263], ["N", 0.3333, 0.1667, 0.4263], ["N", 0.5, 0.5, 0.4263], ["N", 0.6667, 0.8333, 0.4263], ["N", 0.5, 0.0, 0.4263], ["N", 0.6667, 0.3333, 0.4263], ["N", 0.8333, 0.6667, 0.4263], ["N", 0.8333, 0.1667, 0.4263], ["Ga", 0.0, 0.5, 0.3838], ["Ga", 0.1667, 0.8333, 0.3838], ["Ga", 0.0, 0.0, 0.3838], ["Ga", 0.1667, 0.3333, 0.3838], ["Ga", 0.3333, 0.6667, 0.3838], ["Ga", 0.3333, 0.1667, 0.3838], ["Ga", 0.5, 0.5, 0.3838], ["Ga", 0.6667, 0.8333, 0.3838], ["Ga", 0.5, 0.0, 0.3838], ["Ga", 0.6667, 0.3333, 0.3838], ["Ga", 0.8333, 0.6667, 0.3838], ["Ga", 0.8333, 0.1667, 0.3838], ["N", 0.1667, 0.6667, 0.3699], ["N", 0.3333, 1.0, 0.3699], ["N", 0.1667, 0.1667, 0.3699], ["N", 0.3333, 0.5, 0.3699], ["N", 0.5, 0.8333, 0.3699], ["N", 0.5, 0.3333, 0.3699], ["N", 0.6667, 0.6667, 0.3699], ["N", 0.8333, 1.0, 0.3699], ["N", 0.6667, 0.1667, 0.3699], ["N", 0.8333, 0.5, 0.3699], ["N", 0.0, 0.8333, 0.3699], ["N", 1.0, 0.3333, 0.3699], ["H", 0.3333, 1.0, 0.3477], ["H", 0.1667, 0.1667, 0.3477], ["H", 0.3333, 0.5, 0.3477], ["H", 0.5, 0.8333, 0.3477], ["H", 0.6667, 0.6667, 0.3477], ["H", 0.6667, 0.1667, 0.3477], ["H", 0.8333, 0.5, 0.3477], ["H", 0.0, 0.8333, 0.3477], ["H", 1.0, 0.3333, 0.3477], ["Ga", 0.9968, 0.505, 0.0025], ["Ga", 0.1672, 0.841, 0.9979], ["Ga", 0.0014, 0.0065, 0.0008], ["Ga", 0.1652, 0.3426, 0.9998], ["Ga", 0.3298, 0.6705, 0.0023], ["Ga", 0.3347, 0.1739, 0.9995], ["Ga", 0.4982, 0.5063, 0.9982], ["Ga", 0.6641, 0.8352, 0.9997], ["Ga", 0.5014, 0.0029, 0.0016], ["Ga", 0.6625, 0.3386, 0.0012], ["Ga", 0.8308, 0.675, 0.9996], ["Ga", 0.8258, 0.1677, 0.998], ["N", 0.1639, 0.6729, 0.0141], ["N", 0.3341, 0.0063, 0.0136], ["N", 0.167, 0.1744, 0.0131], ["N", 0.3317, 0.504, 0.0143], ["N", 0.4986, 0.8343, 0.0147], ["N", 0.4965, 0.3401, 0.0142], ["N", 0.6633, 0.6698, 0.0141], ["N", 0.8317, 0.0043, 0.0129], ["N", 0.6656, 0.1718, 0.0147], ["N", 0.8322, 0.5086, 0.0141], ["N", 0.0012, 0.8396, 0.0138], ["N", 0.994, 0.3339, 0.0134], ["Ga", 0.1666, 0.6683, 0.0566], ["Ga", 0.3332, 0.0008, 0.0559], ["Ga", 0.1673, 0.1679, 0.056], ["Ga", 0.3339, 0.5, 0.0564], ["Ga", 0.5004, 0.8334, 0.0568], ["Ga", 0.4993, 0.3343, 0.0562], ["Ga", 0.6659, 0.6665, 0.0561], ["Ga", 0.8329, 0.0007, 0.0558], ["Ga", 0.6671, 0.1674, 0.0565], ["Ga", 0.8328, 0.5015, 0.0565], ["Ga", 0.0005, 0.8338, 0.056], ["Ga", 0.9989, 0.3323, 0.0561], ["N", 0.0, 0.5, 0.0703], ["N", 0.1667, 0.8333, 0.0703], ["N", 0.0, 0.0, 0.0703], ["N", 0.1667, 0.3333, 0.0703], ["N", 0.3333, 0.6667, 0.0703], ["N", 0.3333, 0.1667, 0.0703], ["N", 0.5, 0.5, 0.0703], ["N", 0.6667, 0.8333, 0.0703], ["N", 0.5, 0.0, 0.0703], ["N", 0.6667, 0.3333, 0.0703], ["N", 0.8333, 0.6667, 0.0703], ["N", 0.8333, 0.1667, 0.0703], ["Ga", 0.0, 0.5, 0.1128], ["Ga", 0.1667, 0.8333, 0.1128], ["Ga", 0.0, 0.0, 0.1128], ["Ga", 0.1667, 0.3333, 0.1128], ["Ga", 0.3333, 0.6667, 0.1128], ["Ga", 0.3333, 0.1667, 0.1128], ["Ga", 0.5, 0.5, 0.1128], ["Ga", 0.6667, 0.8333, 0.1128], ["Ga", 0.5, 0.0, 0.1128], ["Ga", 0.6667, 0.3333, 0.1128], ["Ga", 0.8333, 0.6667, 0.1128], ["Ga", 0.8333, 0.1667, 0.1128], ["N", 0.1667, 0.6667, 0.1267], ["N", 0.3333, 1.0, 0.1267], ["N", 0.1667, 0.1667, 0.1267], ["N", 0.3333, 0.5, 0.1267], ["N", 0.5, 0.8333, 0.1267], ["N", 0.5, 0.3333, 0.1267], ["N", 0.6667, 0.6667, 0.1267], ["N", 0.8333, 1.0, 0.1267], ["N", 0.6667, 0.1667, 0.1267], ["N", 0.8333, 0.5, 0.1267], ["N", 0.0, 0.8333, 0.1267], ["N", 1.0, 0.3333, 0.1267], ["Ga", 0.1667, 0.6667, 0.1692], ["Ga", 0.3333, 1.0, 0.1692], ["Ga", 0.1667, 0.1667, 0.1692], ["Ga", 0.3333, 0.5, 0.1692], ["Ga", 0.5, 0.8333, 0.1692], ["Ga", 0.5, 0.3333, 0.1692], ["Ga", 0.6667, 0.6667, 0.1692], ["Ga", 0.8333, 1.0, 0.1692], ["Ga", 0.6667, 0.1667, 0.1692], ["Ga", 0.8333, 0.5, 0.1692], ["Ga", 0.0, 0.8333, 0.1692], ["Ga", 1.0, 0.3333, 0.1692], ["N", 0.0, 0.5, 0.1831], ["N", 0.1667, 0.8333, 0.1831], ["N", 0.0, 0.0, 0.1831], ["N", 0.1667, 0.3333, 0.1831], ["N", 0.3333, 0.6667, 0.1831], ["N", 0.3333, 0.1667, 0.1831], ["N", 0.5, 0.5, 0.1831], ["N", 0.6667, 0.8333, 0.1831], ["N", 0.5, 0.0, 0.1831], ["N", 0.6667, 0.3333, 0.1831], ["N", 0.8333, 0.6667, 0.1831], ["N", 0.8333, 0.1667, 0.1831], ["Ga", 0.0, 0.5, 0.2257], ["Ga", 0.1667, 0.8333, 0.2257], ["Ga", 0.0, 0.0, 0.2257], ["Ga", 0.1667, 0.3333, 0.2257], ["Ga", 0.3333, 0.6667, 0.2257], ["Ga", 0.3333, 0.1667, 0.2257], ["Ga", 0.5, 0.5, 0.2257], ["Ga", 0.6667, 0.8333, 0.2257], ["Ga", 0.5, 0.0, 0.2257], ["Ga", 0.6667, 0.3333, 0.2257], ["Ga", 0.8333, 0.6667, 0.2257], ["Ga", 0.8333, 0.1667, 0.2257], ["N", 0.1667, 0.6667, 0.2396], ["N", 0.3333, 1.0, 0.2396], ["N", 0.1667, 0.1667, 0.2396], ["N", 0.3333, 0.5, 0.2396], ["N", 0.5, 0.8333, 0.2396], ["N", 0.5, 0.3333, 0.2396], ["N", 0.6667, 0.6667, 0.2396], ["N", 0.8333, 1.0, 0.2396], ["N", 0.6667, 0.1667, 0.2396], ["N", 0.8333, 0.5, 0.2396], ["N", 0.0, 0.8333, 0.2396], ["N", 1.0, 0.3333, 0.2396], ["H", 0.3333, 1.0, 0.2617], ["H", 0.1667, 0.1667, 0.2617], ["H", 0.3333, 0.5, 0.2617], ["H", 0.5, 0.8333, 0.2617], ["H", 0.6667, 0.6667, 0.2617], ["H", 0.6667, 0.1667, 0.2617], ["H", 0.8333, 0.5, 0.2617], ["H", 0.0, 0.8333, 0.2617], ["H", 1.0, 0.3333, 0.2617], ["Mg", 0.3591, 0.4121, 0.7709], ["O", 0.5187, 0.6836, 0.6956], ["Nb", 0.8356, 0.7008, 0.7962], ["Nb", 0.193, 0.545, 0.7335], ["O", 0.3171, 0.9198, 0.8036], ["O", 0.9915, 0.0639, 0.744], ["Mg", 0.9974, 0.3389, 0.6663], ["Mg", 0.8741, 0.8542, 0.7386], ["Mg", 0.8292, 0.511, 0.6739], ["O", 0.9656, 0.1294, 0.8668], ["O", 0.7398, 0.1534, 0.8892], ["O", 0.3404, 0.1878, 0.9586], ["O", 0.6947, 0.8332, 0.6488], ["O", 0.8387, 0.3127, 0.6992], ["O", 0.5107, 0.5425, 0.6484], ["O", 0.0105, 0.0328, 0.9593], ["Nb", 0.3049, 0.1306, 0.8791], ["O", 0.3647, 0.2694, 0.7429], ["O", 0.6641, 0.519, 0.6954], ["O", 0.4962, 0.5153, 0.9582], ["O", 0.161, 0.8197, 0.6503], ["O", 0.6952, 0.3318, 0.6503], ["O", 0.1444, 0.4199, 0.8561], ["O", 0.9492, 0.8461, 0.9083], ["O", 0.8209, 0.1363, 0.7603], ["O", 0.044, 0.3522, 0.7408], ["Nb", 0.9941, 0.1639, 0.7807], ["O", 0.0082, 0.6691, 0.694], ["Mg", 0.3643, 0.0271, 0.9436], ["O", 0.2592, 0.9624, 0.7456], ["O", 0.0089, 0.0082, 0.6499], ["Nb", 0.6606, 0.6723, 0.6765], ["O", 0.1615, 0.6189, 0.7692], ["Nb", 0.9318, 0.2631, 0.8778], ["O", 0.9192, 0.0487, 0.8105], ["Nb", 0.1535, 0.5212, 0.9388], ["Mg", 0.1782, 0.203, 0.943], ["O", 0.1596, 0.3277, 0.6477], ["Mg", 0.1686, 0.4931, 0.8024], ["O", 0.1744, 0.0556, 0.8492], ["Nb", 0.7931, 0.3445, 0.8151], ["O", 0.4861, 0.2958, 0.8997], ["O", 0.1463, 0.0427, 0.7014], ["Mg", 0.4918, 0.3434, 0.707], ["O", 0.5022, 0.9824, 0.9622], ["Mg", 0.5067, 0.8395, 0.7133], ["O", 0.1624, 0.3587, 0.9592], ["O", 0.1853, 0.8667, 0.9591], ["O", 0.6964, 0.0369, 0.7014], ["Mg", 0.8358, 0.0008, 0.6695], ["O", 0.3094, 0.6468, 0.9617], ["O", 0.323, 0.3416, 0.6905], ["Mg", 0.4864, 0.6747, 0.9414], ["Mg", 0.2541, 0.2024, 0.8158], ["Mg", 0.971, 0.9761, 0.846], ["O", 0.9927, 0.1761, 0.692], ["Mg", 0.1745, 0.8062, 0.7721], ["O", 0.2857, 0.7355, 0.71], ["Nb", 0.639, 0.0116, 0.9307], ["O", 0.9977, 0.4956, 0.9612], ["O", 0.3694, 0.8324, 0.8561], ["O", 0.4627, 0.5578, 0.8626], ["O", 0.5065, 0.8367, 0.9151], ["O", 0.449, 0.3609, 0.8018], ["Mg", 0.0934, 0.8005, 0.9222], ["Nb", 0.2072, 0.0904, 0.743], ["Nb", 0.6413, 0.2748, 0.8862], ["O", 0.1475, 0.493, 0.6919], ["O", 0.5513, 0.1226, 0.9173], ["Nb", 0.6476, 0.1663, 0.6746], ["O", 0.8499, 0.3561, 0.8543], ["Nb", 0.8627, 0.883, 0.9379], ["O", 0.3425, 0.3114, 0.8514], ["O", 0.5192, 0.8192, 0.7553], ["O", 0.8266, 0.1661, 0.649], ["Nb", 0.5574, 0.7602, 0.7884], ["O", 0.1747, 0.3218, 0.7935], ["O", 0.3369, 0.5207, 0.74], ["O", 0.4541, 0.1158, 0.8579], ["O", 0.1563, 0.6613, 0.9132], ["O", 0.8383, 0.7304, 0.9614], ["O", 0.0018, 0.5116, 0.6498], ["O", 0.3919, 0.5939, 0.7965], ["O", 0.6433, 0.6416, 0.8161], ["Nb", 0.285, 0.4194, 0.8779], ["O", 0.5386, 0.196, 0.6992], ["Nb", 0.5312, 0.4673, 0.8349], ["O", 0.7343, 0.773, 0.7709], ["Mg", 0.3382, 0.739, 0.8926], ["O", 0.9475, 0.3419, 0.8006], ["O", 0.2511, 0.9886, 0.9054], ["Nb", 0.8801, 0.1929, 0.7215], ["O", 0.7918, 0.9822, 0.9164], ["O", 0.6626, 0.8396, 0.9591], ["O", 0.7751, 0.4084, 0.9074], ["O", 0.3183, 0.5484, 0.9091], ["O", 0.9725, 0.776, 0.7667], ["Mg", 0.8157, 0.3476, 0.9446], ["Mg", 0.9977, 0.8374, 0.6728], ["O", 0.0213, 0.3547, 0.9117], ["Nb", 0.1624, 0.6764, 0.6751], ["O", 0.925, 0.798, 0.8276], ["Mg", 0.3389, 0.5178, 0.6712], ["O", 0.829, 0.8288, 0.697], ["O", 0.2276, 0.247, 0.9007], ["O", 0.8302, 0.67, 0.6503], ["O", 0.642, 0.4006, 0.8504], ["O", 0.8, 0.5096, 0.7984], ["O", 0.6361, 0.1753, 0.813], ["O", 0.5714, 0.8965, 0.8146], ["O", 0.5224, 0.0275, 0.6497], ["O", 0.7876, 0.1623, 0.9579], ["Mg", 0.5137, 0.3603, 0.9428], ["O", 0.1515, 0.0921, 0.7825], ["Nb", 0.4533, 0.9701, 0.8296], ["Nb", 0.1836, 0.1842, 0.6721], ["O", 0.3035, 0.66, 0.6493], ["O", 0.6646, 0.3558, 0.9624], ["O", 0.3026, 0.162, 0.6476]]}, "structure_after_r2scan": {"lattice_angstrom": [[9.567, 5.524, 0.0], [-9.567, 5.524, 0.0], [0.0, 0.0, 46.037]], "sites_fractional": [["Ga", 0.0003, 0.5035, 0.6088], ["Ga", 0.1677, 0.8336, 0.6092], ["Ga", 1.0, 0.0012, 0.6096], ["Ga", 0.1651, 0.3319, 0.6075], ["Ga", 0.3316, 0.6667, 0.6093], ["Ga", 0.3338, 0.1665, 0.6069], ["Ga", 0.5022, 0.5037, 0.6091], ["Ga", 0.6689, 0.8321, 0.61], ["Ga", 0.502, 0.9998, 0.6094], ["Ga", 0.6693, 0.3328, 0.6097], ["Ga", 0.8319, 0.6666, 0.61], ["Ga", 0.8305, 0.1648, 0.6096], ["N", 0.1666, 0.6681, 0.5947], ["N", 0.3347, 0.999, 0.5956], ["N", 0.1658, 0.1657, 0.5944], ["N", 0.3329, 0.5, 0.5954], ["N", 0.5011, 0.8325, 0.5963], ["N", 0.5025, 0.3353, 0.5962], ["N", 0.6683, 0.6674, 0.5947], ["N", 0.8341, 0.0005, 0.5955], ["N", 0.6661, 0.1664, 0.5949], ["N", 0.8329, 0.501, 0.5955], ["N", 0.0005, 0.8343, 0.5962], ["N", 0.9981, 0.3342, 0.5956], ["Ga", 0.1666, 0.6668, 0.5528], ["Ga", 0.3336, 0.9992, 0.553], ["Ga", 0.1658, 0.1661, 0.5525], ["Ga", 0.3335, 0.5003, 0.5531], ["Ga", 0.5006, 0.8333, 0.5536], ["Ga", 0.5012, 0.3344, 0.5533], ["Ga", 0.6674, 0.6672, 0.553], ["Ga", 0.8334, 0.0001, 0.5533], ["Ga", 0.6668, 0.1668, 0.553], ["Ga", 0.8332, 0.5004, 0.5533], ["Ga", 0.9998, 0.8334, 0.5535], ["Ga", 0.9992, 0.3333, 0.5532], ["N", 0.0, 0.5, 0.5391], ["N", 0.1667, 0.8333, 0.5391], ["N", 0.0, 0.0, 0.5391], ["N", 0.1667, 0.3333, 0.5391], ["N", 0.3333, 0.6667, 0.5391], ["N", 0.3333, 0.1667, 0.5391], ["N", 0.5, 0.5, 0.5391], ["N", 0.6667, 0.8333, 0.5391], ["N", 0.5, 0.0, 0.5391], ["N", 0.6667, 0.3333, 0.5391], ["N", 0.8333, 0.6667, 0.5391], ["N", 0.8333, 0.1667, 0.5391], ["Ga", 0.0, 0.5, 0.4966], ["Ga", 0.1667, 0.8333, 0.4966], ["Ga", 0.0, 0.0, 0.4966], ["Ga", 0.1667, 0.3333, 0.4966], ["Ga", 0.3333, 0.6667, 0.4966], ["Ga", 0.3333, 0.1667, 0.4966], ["Ga", 0.5, 0.5, 0.4966], ["Ga", 0.6667, 0.8333, 0.4966], ["Ga", 0.5, 0.0, 0.4966], ["Ga", 0.6667, 0.3333, 0.4966], ["Ga", 0.8333, 0.6667, 0.4966], ["Ga", 0.8333, 0.1667, 0.4966], ["N", 0.1667, 0.6667, 0.4827], ["N", 0.3333, 1.0, 0.4827], ["N", 0.1667, 0.1667, 0.4827], ["N", 0.3333, 0.5, 0.4827], ["N", 0.5, 0.8333, 0.4827], ["N", 0.5, 0.3333, 0.4827], ["N", 0.6667, 0.6667, 0.4827], ["N", 0.8333, 1.0, 0.4827], ["N", 0.6667, 0.1667, 0.4827], ["N", 0.8333, 0.5, 0.4827], ["N", 0.0, 0.8333, 0.4827], ["N", 1.0, 0.3333, 0.4827], ["Ga", 0.1667, 0.6667, 0.4402], ["Ga", 0.3333, 1.0, 0.4402], ["Ga", 0.1667, 0.1667, 0.4402], ["Ga", 0.3333, 0.5, 0.4402], ["Ga", 0.5, 0.8333, 0.4402], ["Ga", 0.5, 0.3333, 0.4402], ["Ga", 0.6667, 0.6667, 0.4402], ["Ga", 0.8333, 1.0, 0.4402], ["Ga", 0.6667, 0.1667, 0.4402], ["Ga", 0.8333, 0.5, 0.4402], ["Ga", 0.0, 0.8333, 0.4402], ["Ga", 1.0, 0.3333, 0.4402], ["N", 0.0, 0.5, 0.4263], ["N", 0.1667, 0.8333, 0.4263], ["N", 0.0, 0.0, 0.4263], ["N", 0.1667, 0.3333, 0.4263], ["N", 0.3333, 0.6667, 0.4263], ["N", 0.3333, 0.1667, 0.4263], ["N", 0.5, 0.5, 0.4263], ["N", 0.6667, 0.8333, 0.4263], ["N", 0.5, 0.0, 0.4263], ["N", 0.6667, 0.3333, 0.4263], ["N", 0.8333, 0.6667, 0.4263], ["N", 0.8333, 0.1667, 0.4263], ["Ga", 0.0, 0.5, 0.3838], ["Ga", 0.1667, 0.8333, 0.3838], ["Ga", 0.0, 0.0, 0.3838], ["Ga", 0.1667, 0.3333, 0.3838], ["Ga", 0.3333, 0.6667, 0.3838], ["Ga", 0.3333, 0.1667, 0.3838], ["Ga", 0.5, 0.5, 0.3838], ["Ga", 0.6667, 0.8333, 0.3838], ["Ga", 0.5, 0.0, 0.3838], ["Ga", 0.6667, 0.3333, 0.3838], ["Ga", 0.8333, 0.6667, 0.3838], ["Ga", 0.8333, 0.1667, 0.3838], ["N", 0.1667, 0.6667, 0.3699], ["N", 0.3333, 1.0, 0.3699], ["N", 0.1667, 0.1667, 0.3699], ["N", 0.3333, 0.5, 0.3699], ["N", 0.5, 0.8333, 0.3699], ["N", 0.5, 0.3333, 0.3699], ["N", 0.6667, 0.6667, 0.3699], ["N", 0.8333, 1.0, 0.3699], ["N", 0.6667, 0.1667, 0.3699], ["N", 0.8333, 0.5, 0.3699], ["N", 0.0, 0.8333, 0.3699], ["N", 1.0, 0.3333, 0.3699], ["H", 0.3333, 1.0, 0.3477], ["H", 0.1667, 0.1667, 0.3477], ["H", 0.3333, 0.5, 0.3477], ["H", 0.5, 0.8333, 0.3477], ["H", 0.6667, 0.6667, 0.3477], ["H", 0.6667, 0.1667, 0.3477], ["H", 0.8333, 0.5, 0.3477], ["H", 0.0, 0.8333, 0.3477], ["H", 1.0, 0.3333, 0.3477], ["Ga", 0.9991, 0.4999, 0.002], ["Ga", 0.1682, 0.8352, 0.9984], ["Ga", 0.0022, 0.0012, 0.0011], ["Ga", 0.1675, 0.3371, 0.0002], ["Ga", 0.3315, 0.6653, 0.0018], ["Ga", 0.3373, 0.1685, 0.9998], ["Ga", 0.5004, 0.5007, 0.9983], ["Ga", 0.6653, 0.8304, 0.0003], ["Ga", 0.5037, 0.9974, 0.002], ["Ga", 0.665, 0.3332, 0.0013], ["Ga", 0.8321, 0.6695, 0.9999], ["Ga", 0.8277, 0.1615, 0.9986], ["N", 0.1656, 0.6674, 0.014], ["N", 0.3359, 0.0013, 0.0137], ["N", 0.1689, 0.1692, 0.0132], ["N", 0.334, 0.4996, 0.0144], ["N", 0.4993, 0.8286, 0.015], ["N", 0.4991, 0.3354, 0.0143], ["N", 0.6651, 0.6651, 0.0143], ["N", 0.8333, 0.9993, 0.0134], ["N", 0.6676, 0.1667, 0.0149], ["N", 0.8347, 0.5038, 0.0139], ["N", 0.0023, 0.8351, 0.0139], ["N", 0.9961, 0.3295, 0.0134], ["Ga", 0.1667, 0.6675, 0.0565], ["Ga", 0.3335, 0.0003, 0.056], ["Ga", 0.1675, 0.1673, 0.0561], ["Ga", 0.3342, 0.4998, 0.0564], ["Ga", 0.5001, 0.8325, 0.0569], ["Ga", 0.4996, 0.334, 0.0563], ["Ga", 0.666, 0.666, 0.0562], ["Ga", 0.8331, 0.0001, 0.0561], ["Ga", 0.6671, 0.1668, 0.0567], ["Ga", 0.8334, 0.501, 0.0564], ["Ga", 0.0005, 0.8333, 0.0561], ["Ga", 0.9991, 0.332, 0.0561], ["N", 0.0, 0.5, 0.0703], ["N", 0.1667, 0.8333, 0.0703], ["N", 0.0, 0.0, 0.0703], ["N", 0.1667, 0.3333, 0.0703], ["N", 0.3333, 0.6667, 0.0703], ["N", 0.3333, 0.1667, 0.0703], ["N", 0.5, 0.5, 0.0703], ["N", 0.6667, 0.8333, 0.0703], ["N", 0.5, 0.0, 0.0703], ["N", 0.6667, 0.3333, 0.0703], ["N", 0.8333, 0.6667, 0.0703], ["N", 0.8333, 0.1667, 0.0703], ["Ga", 0.0, 0.5, 0.1128], ["Ga", 0.1667, 0.8333, 0.1128], ["Ga", 0.0, 0.0, 0.1128], ["Ga", 0.1667, 0.3333, 0.1128], ["Ga", 0.3333, 0.6667, 0.1128], ["Ga", 0.3333, 0.1667, 0.1128], ["Ga", 0.5, 0.5, 0.1128], ["Ga", 0.6667, 0.8333, 0.1128], ["Ga", 0.5, 0.0, 0.1128], ["Ga", 0.6667, 0.3333, 0.1128], ["Ga", 0.8333, 0.6667, 0.1128], ["Ga", 0.8333, 0.1667, 0.1128], ["N", 0.1667, 0.6667, 0.1267], ["N", 0.3333, 1.0, 0.1267], ["N", 0.1667, 0.1667, 0.1267], ["N", 0.3333, 0.5, 0.1267], ["N", 0.5, 0.8333, 0.1267], ["N", 0.5, 0.3333, 0.1267], ["N", 0.6667, 0.6667, 0.1267], ["N", 0.8333, 1.0, 0.1267], ["N", 0.6667, 0.1667, 0.1267], ["N", 0.8333, 0.5, 0.1267], ["N", 0.0, 0.8333, 0.1267], ["N", 1.0, 0.3333, 0.1267], ["Ga", 0.1667, 0.6667, 0.1692], ["Ga", 0.3333, 1.0, 0.1692], ["Ga", 0.1667, 0.1667, 0.1692], ["Ga", 0.3333, 0.5, 0.1692], ["Ga", 0.5, 0.8333, 0.1692], ["Ga", 0.5, 0.3333, 0.1692], ["Ga", 0.6667, 0.6667, 0.1692], ["Ga", 0.8333, 1.0, 0.1692], ["Ga", 0.6667, 0.1667, 0.1692], ["Ga", 0.8333, 0.5, 0.1692], ["Ga", 0.0, 0.8333, 0.1692], ["Ga", 1.0, 0.3333, 0.1692], ["N", 0.0, 0.5, 0.1831], ["N", 0.1667, 0.8333, 0.1831], ["N", 0.0, 0.0, 0.1831], ["N", 0.1667, 0.3333, 0.1831], ["N", 0.3333, 0.6667, 0.1831], ["N", 0.3333, 0.1667, 0.1831], ["N", 0.5, 0.5, 0.1831], ["N", 0.6667, 0.8333, 0.1831], ["N", 0.5, 0.0, 0.1831], ["N", 0.6667, 0.3333, 0.1831], ["N", 0.8333, 0.6667, 0.1831], ["N", 0.8333, 0.1667, 0.1831], ["Ga", 0.0, 0.5, 0.2257], ["Ga", 0.1667, 0.8333, 0.2257], ["Ga", 0.0, 0.0, 0.2257], ["Ga", 0.1667, 0.3333, 0.2257], ["Ga", 0.3333, 0.6667, 0.2257], ["Ga", 0.3333, 0.1667, 0.2257], ["Ga", 0.5, 0.5, 0.2257], ["Ga", 0.6667, 0.8333, 0.2257], ["Ga", 0.5, 0.0, 0.2257], ["Ga", 0.6667, 0.3333, 0.2257], ["Ga", 0.8333, 0.6667, 0.2257], ["Ga", 0.8333, 0.1667, 0.2257], ["N", 0.1667, 0.6667, 0.2396], ["N", 0.3333, 1.0, 0.2396], ["N", 0.1667, 0.1667, 0.2396], ["N", 0.3333, 0.5, 0.2396], ["N", 0.5, 0.8333, 0.2396], ["N", 0.5, 0.3333, 0.2396], ["N", 0.6667, 0.6667, 0.2396], ["N", 0.8333, 1.0, 0.2396], ["N", 0.6667, 0.1667, 0.2396], ["N", 0.8333, 0.5, 0.2396], ["N", 0.0, 0.8333, 0.2396], ["N", 1.0, 0.3333, 0.2396], ["H", 0.3333, 1.0, 0.2617], ["H", 0.1667, 0.1667, 0.2617], ["H", 0.3333, 0.5, 0.2617], ["H", 0.5, 0.8333, 0.2617], ["H", 0.6667, 0.6667, 0.2617], ["H", 0.6667, 0.1667, 0.2617], ["H", 0.8333, 0.5, 0.2617], ["H", 0.0, 0.8333, 0.2617], ["H", 1.0, 0.3333, 0.2617], ["Mg", 0.3351, 0.376, 0.771], ["O", 0.5169, 0.6775, 0.6954], ["Nb", 0.8255, 0.6813, 0.798], ["Nb", 0.1906, 0.5507, 0.7327], ["O", 0.3175, 0.9412, 0.8061], ["O", 0.0093, 0.0091, 0.7447], ["Mg", 0.995, 0.3362, 0.6662], ["Mg", 0.8678, 0.8126, 0.738], ["Mg", 0.8271, 0.5013, 0.6743], ["O", 0.9579, 0.0956, 0.869], ["O", 0.752, 0.1378, 0.8966], ["O", 0.3435, 0.1756, 0.9589], ["O", 0.6961, 0.8312, 0.6491], ["O", 0.8277, 0.3157, 0.6961], ["O", 0.5095, 0.5375, 0.6482], ["O", 0.0109, 0.0186, 0.9596], ["Nb", 0.3115, 0.1118, 0.881], ["O", 0.365, 0.2535, 0.7417], ["O", 0.6644, 0.5159, 0.696], ["O", 0.5004, 0.5031, 0.9583], ["O", 0.1581, 0.8159, 0.6496], ["O", 0.6893, 0.3269, 0.6497], ["O", 0.1351, 0.383, 0.8577], ["O", 0.9604, 0.8321, 0.9085], ["O", 0.8532, 0.1181, 0.7593], ["O", 0.0113, 0.38, 0.7389], ["Nb", 0.003, 0.1071, 0.7802], ["O", 0.0088, 0.6649, 0.694], ["Mg", 0.3674, 0.0121, 0.9445], ["O", 0.2651, 0.9384, 0.7452], ["O", 0.0092, 0.0096, 0.6505], ["Nb", 0.6582, 0.6661, 0.676], ["O", 0.1731, 0.625, 0.7697], ["Nb", 0.9356, 0.2382, 0.8785], ["O", 0.9234, 0.0028, 0.8117], ["Nb", 0.1568, 0.5036, 0.9381], ["Mg", 0.1801, 0.1877, 0.9436], ["O", 0.1545, 0.3183, 0.6479], ["Mg", 0.1463, 0.4709, 0.7975], ["O", 0.1812, 0.0243, 0.8514], ["Nb", 0.7698, 0.3332, 0.8182], ["O", 0.4901, 0.2796, 0.8998], ["O", 0.1615, 0.0391, 0.6991], ["Mg", 0.491, 0.3399, 0.7068], ["O", 0.5056, 0.97, 0.9629], ["Mg", 0.5077, 0.8371, 0.7129], ["O", 0.1672, 0.3454, 0.9596], ["O", 0.1876, 0.8525, 0.9596], ["O", 0.6895, 0.0398, 0.7025], ["Mg", 0.8338, 0.9984, 0.6711], ["O", 0.311, 0.6321, 0.9614], ["O", 0.3234, 0.3382, 0.6899], ["Mg", 0.4894, 0.661, 0.9415], ["Mg", 0.3006, 0.1307, 0.8158], ["Mg", 0.9763, 0.9453, 0.8488], ["O", 0.9869, 0.1763, 0.6968], ["Mg", 0.1707, 0.8005, 0.7755], ["O", 0.2885, 0.7334, 0.7086], ["Nb", 0.6431, 0.9927, 0.9317], ["O", 0.0023, 0.4823, 0.9607], ["O", 0.3719, 0.8198, 0.8553], ["O", 0.456, 0.5314, 0.8607], ["O", 0.5059, 0.8204, 0.9154], ["O", 0.4451, 0.3337, 0.8008], ["Mg", 0.1012, 0.7819, 0.9224], ["Nb", 0.2167, 0.0684, 0.7407], ["Nb", 0.6463, 0.2511, 0.8879], ["O", 0.1479, 0.4908, 0.6907], ["O", 0.5482, 0.1011, 0.9176], ["Nb", 0.6416, 0.1624, 0.6744], ["O", 0.82, 0.3019, 0.857], ["Nb", 0.8691, 0.8651, 0.9377], ["O", 0.3461, 0.2835, 0.8509], ["O", 0.5082, 0.7881, 0.7537], ["O", 0.8276, 0.1611, 0.6496], ["Nb", 0.5457, 0.7294, 0.787], ["O", 0.1375, 0.2955, 0.7867], ["O", 0.306, 0.4879, 0.7399], ["O", 0.4637, 0.1017, 0.8581], ["O", 0.1621, 0.6434, 0.9123], ["O", 0.8372, 0.7108, 0.961], ["O", 0.0007, 0.5085, 0.6493], ["O", 0.3819, 0.5611, 0.7949], ["O", 0.6329, 0.6285, 0.8172], ["Nb", 0.2852, 0.3918, 0.8772], ["O", 0.5284, 0.1874, 0.6986], ["Nb", 0.5283, 0.444, 0.8331], ["O", 0.7258, 0.7475, 0.7703], ["Mg", 0.3433, 0.7196, 0.8912], ["O", 0.9406, 0.3782, 0.8054], ["O", 0.2588, 0.9685, 0.9065], ["Nb", 0.8761, 0.2064, 0.7222], ["O", 0.7861, 0.9479, 0.9159], ["O", 0.6636, 0.8287, 0.96], ["O", 0.7745, 0.3942, 0.908], ["O", 0.3199, 0.525, 0.9082], ["O", 0.9665, 0.7497, 0.7693], ["Mg", 0.8185, 0.3307, 0.9445], ["Mg", 0.9944, 0.8306, 0.6718], ["O", 0.0257, 0.3354, 0.9122], ["Nb", 0.1616, 0.6729, 0.674], ["O", 0.9181, 0.76, 0.8309], ["Mg", 0.3373, 0.5147, 0.6716], ["O", 0.8282, 0.8207, 0.6965], ["O", 0.2296, 0.2228, 0.9013], ["O", 0.8277, 0.6632, 0.6501], ["O", 0.6457, 0.3819, 0.8494], ["O", 0.7602, 0.4856, 0.7983], ["O", 0.6314, 0.1524, 0.8113], ["O", 0.5569, 0.8693, 0.8121], ["O", 0.521, 0.0211, 0.6493], ["O", 0.7918, 0.1462, 0.9584], ["Mg", 0.5179, 0.3474, 0.9428], ["O", 0.1796, 0.0852, 0.7828], ["Nb", 0.4596, 0.9589, 0.8291], ["Nb", 0.1909, 0.1803, 0.6706], ["O", 0.3031, 0.6565, 0.6487], ["O", 0.6666, 0.3385, 0.9624], ["O", 0.3105, 0.1615, 0.6466]]}, "definitions": "The barrier for holes is the channel's valence edge less the insulator's, and that for electrons is the insulator's conduction edge less the channel's. By our own rule, the glass's valence edge passes over one filled level for every 20 anions, which in oxides usually puts it 0.2 to 0.7 eV under the highest, and with nitrogen can put it further. Its conduction edge passes over up to as many empty levels that are spread over fewer than ten atoms.", "run_times": ["r²SCAN and HSE06 on the channel's crystal (4 atoms): 11 s on 16 vCPUs (Intel Xeon).", "melt, quench and vibrations of the glass with PET-MAD, 6 runs (110 atoms): 2,274 to 3,875 s each on 4 vCPUs (AMD EPYC).", "r²SCAN relaxation of the glass in the DFT code, 6 runs (110 atoms): 249 to 923 s each on 16 vCPUs (AMD EPYC, Intel Xeon).", "levels of the glass in the DFT code, once with HSE06 and twice with dielectric-dependent PBE0, 6 runs (110 atoms): 264 to 522 s each on 16 vCPUs (AMD EPYC, Intel Xeon).", "melt and quench of the insulator on the channel with PET-MAD, 10 runs (287 atoms): 657 to 1,606 s each on 16 vCPUs (AMD EPYC, Intel Xeon).", "r²SCAN relaxation of the stack in the DFT code, 10 runs (377 atoms): 458 to 777 s each on 16 vCPUs (AMD EPYC, Intel Xeon)."]}